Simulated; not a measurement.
{"formula": "Co2Se2ICl", "space_group": "Pmm2", "property": "magnetic ground state among collinear orders", "method": {"name": "r²SCAN+rVV10", "program": "dft", "known_error": "On oxides and halides that come out as metals without a U in our tests, it told rightly whether a magnet has a net moment or is an antiferromagnet in 25 of 44, and gave moments to 32 of 38 that have no magnetic order. Its competing phases and elements may have used any of our builds. Put on one zero, their energies agreed within 0.13 meV per atom in nine of ten, but about one magnetic run in fifty ended in another state."}, "notes": ["The moments are spins alone, and a site's is that within a sphere whose radius is about 0.4 of its atom's shortest bond.", "A label such as Co2 counts that element's sites, in the structure's order.", "The values with spin–orbit coupling rest on a further run, with no atom moved and the spins started along c. All the others leave it out.", "Plain r²SCAN's moments in the antiferromagnetic metals that we tested were about right where the measured ones are large, but 1 to 2 μB too high where those are about 2 μB or less. Plain r²SCAN also gives moments, small or large, to many metals that have no magnetic order.", "Without a U, r²SCAN+rVV10 can turn an insulating oxide or halide with moments into a metal."], "caution": "Some of these results are doubtful; see the notes after them.", "values": {"magnetic_order": "antiferromagnetic", "kind_of_order_is_decided_in_this_method": false, "net_moment_μB_per_formula_unit": 0.0, "site_moments_μB": {"Co2": [0.28, -0.28], "Se2": [0.03, -0.03]}, "with_spin_orbit": {"sizes_of_spin_moments_μB": {"Co": {"from": 0.0, "to": 0.31}}}, "without_it_on_the_same_k_points": {"sizes_of_spin_moments_μB": {"Co": {"from": 0.0, "to": 0.3}}}, "list_of_orders": [{"order": "the ground state's order (spins opposed in all of the Co2–Co2 pairs at 3.50 Å)", "energy_meV_per_magnetic_atom": -0.6}, {"order": "parallel spins", "energy_meV_per_magnetic_atom": 0}, {"order": "no moments", "energy_meV_per_magnetic_atom": 12.4}]}, "structure": {"cell": {"a": 3.504, "b": 4.698, "c": 7.807}, "sites": [["Co", "1a", 0, 0, 0], ["Co", "1d", 0.5, 0.5, 0.2663], ["Se", "1b", 0, 0.5, 0.0653], ["Se", "1c", 0.5, 0, 0.2004], ["I", "1b", 0, 0.5, 0.5024], ["Cl", "1c", 0.5, 0, 0.8066]], "relaxed_in": "r²SCAN+rVV10", "starting_structure": "a calculated one, made by putting other elements into a structure from the Materials Project or the Crystallography Open Database and relaxing it with the learned potential PET-OMat"}, "ground_state": {"method": "r²SCAN+rVV10", "program": "dft", "energy_above_hull_meV_per_atom": 107}, "notes_on_the_results": {"notes": ["By their coarse meshes of k-points, the list's energies can be several meV off.", "The magnetic order is undecided, since the lowest states are too close to rank with confidence. The values are for one of them. Spins are opposed in all of the Co2–Co2 pairs at 3.50 Å and in none at 4.70 Å. The spins form alternating (100) layers, 3.5 Å apart. The pairs that Se bridges at over 140° are Co–Se–Co at 4.70 Å (155°), all parallel. DFT often gives a metal weak moments that the real one lacks, so this one's may not be real.", "This is the lowest state found from 19 collinear starts. The list's distances and energies, per magnetic atom, are from rougher runs with fewer k-points, on the structure relaxed from parallel spins. With the two compared states relaxed and with the full k-points, this state lies 0.9 meV per magnetic atom below parallel spins. The atoms that count as magnetic here are half of the Co."]}}